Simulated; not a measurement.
{"formula": "CaPb3", "space_group": "Pm-3m", "property": "orbital make-up of the electronic states", "method": {"name": "r²SCAN, with Löwdin's projections of the states", "program": "our DFT code", "known_error": "In our tests on 61 crystals, our DFT code and VASP agreed within 0.05 eV on a centre and 1 point on a share nine times in ten, but another choice of orbitals often changes a share by 10 to 60% of itself, and typically moves a centre by 0.1 eV, or by 0.3 for an early metal's d and 0.7 for a metal's p."}, "notes": ["Our DFT code projects the states on free atoms' orbitals, made orthogonal by Löwdin's method, and our own script averages over energy, so counts and shares are approximate.", "A shell's centre is the mean energy of the middle 80% of its filled states, over all its element's atoms, and its marks are the means around their 10% and 90% points. Its count includes its share of the bonds, so a formally empty shell has one too.", "Energies are from the Fermi level, and states are counted down to −17 eV. A shell may have gaps between its marks, so its centre is a mean and needn't be a level. Weight in a distant band can pull a mark far out, and the centre too.", "Densities of states are of both spins, and are converged to about 5%, except beside narrow peaks and in dips. Those at the Fermi level are averaged over about 0.1 eV, so beside a steep edge they take in its tail.", "The rest of the states lies in shells that aren't named, such as most elements' outer s, or in no orbital, as between the atoms. Most metals' empty p shells aren't projected on, so their neighbours' counts and shares take in part of that weight.", "The empty d shell of Ca is projected on for the shares, and not for the counts.", "The d shell of Ca is wide enough to take in part of the neighbours' states, so its weight at the Fermi level can be too high.", "These states are calculated without spin–orbit coupling, which would split Pb 6p."], "caution": "The crystal's structure or ground state is in some doubt; see the notes after the results.", "structure": {"cell": {"a": 4.914}, "sites": [["Ca", "1a", 0, 0, 0], ["Pb", "3c", 0, 0.5, 0.5]], "relaxed_in": "r²SCAN", "starting_structure": "a measured one from the Crystallography Open Database"}, "values": {"filled_shells": {"Pb 6s": {"electrons_per_atom": 1.8, "centre_eV": -8.54, "lower_mark_eV": -10.6, "upper_mark_eV": -4.2}, "Pb 6p": {"electrons_per_atom": 2.6, "centre_eV": -2.51, "lower_mark_eV": -7.3, "upper_mark_eV": -0.8}}, "states_at_the_fermi_level_per_eV_per_atom": 0.26, "mean_states_per_eV_per_atom_in_ranges_from_the_fermi_level": {"−1.5 to 0 eV": 0.45, "−0.3 to 0 eV": 0.13, "0 to 0.3 eV": 0.64, "0 to 1.5 eV": 0.55}, "shares_at_the_fermi_level_percent": {"Pb 6p": 72, "Ca 3d": 18, "Pb 6s": 6, "the rest": 4}, "states_at_the_fermi_level_per_eV_per_atom_of_its_element": {"Ca 3d": 0.19, "Pb 6s": 0.022, "Pb 6p": 0.25}}, "ground_state": {"method": "r²SCAN", "program": "our DFT code", "energy_above_hull_meV_per_atom": 0, "magnetic_order": "none"}, "notes_on_the_results": {"notes": ["Within 1.5 eV of the Fermi level the density of states, per eV and atom and averaged over about 0.1 eV, is highest (0.85) at +0.25 eV. It stays above half of that from +0.08 to +1.43 eV. Within 1.5 eV of the Fermi level it is lowest (0.11) at −0.20 eV.", "The remaining notes are on the crystal's structure and ground state.", "Learned potentials relaxed some other structures of this formula and put them higher, and DFT didn't calculate them, so one may still be lower."]}, "run_times": {"this_property": ["Our DFT code, r²SCAN single point with density of states, 2 runs (4 atoms, 7×7×7 k-mesh, 14×14×14 k-mesh for the density of states): 8 to 9 s each on 4 vCPUs (AMD EPYC).", "Of these, the runs added for the analysis of the shells (methods run: r²SCAN) used 32 vCPU-seconds.", "Of these, the runs added for the analysis of the Fermi level (methods run: r²SCAN) used 36 vCPU-seconds.", "A calculation may also rest on runs that weren't added for it."]}}